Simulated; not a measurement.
{"formula": "CaFeV(P2O7)2", "space_group": "P1", "property": "orbital make-up of the electronic states", "method": {"name": "r²SCAN+U (U = 2.5 eV on Fe and 1 eV on V), with Löwdin's projections of the states", "program": "our DFT code", "known_error": "In our tests on eleven compounds of Cr to Ni, VASP's U, which acts on other orbitals than our DFT code's, gave the d states 1 to 9 points more of the valence edge, in one made the lowest empty state another band's, and moved the d states' centre up by up to 0.4 eV and the anion's p down by up to 0.6 in the five where those were compared, while another choice of orbitals often changes a share by 10 to 60% of itself."}, "notes": ["Our DFT code projects the states on free atoms' orbitals, made orthogonal by Löwdin's method, and our own script averages over energy, so counts and shares are approximate.", "A shell's centre is the mean energy of the middle 80% of its filled states, over all its element's atoms, and its marks are the means around their 10% and 90% points. Its count includes its share of the bonds, so a formally empty shell has one too.", "Energies are from the valence-band top, and states are counted down to −12 eV. A shell may have gaps between its marks, so its centre is a mean and needn't be a level. Weight in a distant band can pull a mark far out, and the centre too.", "The U lowers the filled states of the shell that it acts on and raises the empty ones, so these figures depend on its size.", "The shares of the highest filled and the lowest empty state are means over any states that are degenerate with them. Those within 0.3 eV can differ, since a flatter band nearby can outweigh that state.", "The rest of the states lies in shells that aren't named, such as most elements' outer s, or in no orbital, as between the atoms. Most metals' empty p shells aren't projected on, so their neighbours' counts and shares take in part of that weight.", "The empty d shell of Ca is projected on for the shares, and not for the counts.", "The d shell of Ca is wide enough to take in part of the neighbours' states, so its weight in the filled states can be too high.", "The remaining notes are on the crystal's structure and ground state.", "In our tests on oxides, the gap in r²SCAN with a U missed measured ones by 0.5 eV on average, and was about as often too wide as too narrow.", "r²SCAN+U can choose the wrong magnetic order, or give one to a crystal that really has none."], "caution": "Some of these results are doubtful; see the notes after them.", "values": {"filled_shells": {"Fe 3d": {"electrons_per_atom": 5.6, "centre_eV": -7.4, "lower_mark_eV": -9.2, "upper_mark_eV": -3.6}, "V 3d": {"electrons_per_atom": 3.0, "centre_eV": -2.11, "lower_mark_eV": -6.9, "upper_mark_eV": -0.1}, "P 3p": {"electrons_per_atom": 1.1, "centre_eV": -6.84, "lower_mark_eV": -10.4, "upper_mark_eV": -3.8}, "O 2p": {"electrons_per_atom": 5.1, "centre_eV": -4.52, "lower_mark_eV": -8.3, "upper_mark_eV": -2.2}}, "shares_within_0.3_eV_of_the_valence_band_top_percent": {"V 3d": 77, "O 2p": 19, "P 3p": 1, "the rest": 3}, "shares_within_0.3_eV_of_the_conduction_band_bottom_percent": {"Fe 3d": 90, "O 2p": 8, "P 3p": 1, "V 3d": 1, "the rest": 1}, "shares_of_the_highest_filled_state_percent": {"V 3d": 73, "O 2p": 23, "P 3p": 1, "Fe 3d": 1, "the rest": 2}, "shares_of_the_lowest_empty_state_percent": {"Fe 3d": 91, "O 2p": 6, "P 3p": 1, "the rest": 1}, "other_spins_edge_below_the_valence_band_top_eV": 1.59, "other_spins_edge_above_the_conduction_band_bottom_eV": 1.95, "top_and_bottom_have_opposite_spins": false}, "structure": {"cell": {"a": 4.868, "b": 7.059, "c": 8.245, "alpha": 88.1, "beta": 89.58, "gamma": 69.76}, "sites": [["Ca", "1a", 0.1931, -0.0391, -0.0016], ["Fe", "1a", 0.914, 0.4518, 0.13], ["V", "1a", 0.4863, 0.8822, 0.6069], ["P", "1a", 0.0944, 0.6364, 0.7906], ["P", "1a", 0.3042, 0.6729, 0.3035], ["P", "1a", 0.4949, 0.244, 0.8979], ["P", "1a", 0.9003, 0.079, 0.3955], ["O", "1a", 0.0861, 0.9059, 0.2682], ["O", "1a", 0.0938, 0.0695, 0.5401], ["O", "1a", 0.1175, 0.5421, 0.294], ["O", "1a", 0.2999, 0.2518, 0.0471], ["O", "1a", 0.2821, 0.7714, 0.7794], ["O", "1a", 0.315, 0.4123, 0.7683], ["O", "1a", 0.4447, 0.6673, 0.4642], ["O", "1a", 0.5071, 0.6539, 0.1551], ["O", "1a", 0.5414, 0.0448, 0.8172], ["O", "1a", 0.6345, 1.0248, 0.4386], ["O", "1a", 0.7786, 0.2731, 0.9438], ["O", "1a", 0.8699, 0.6789, 0.6586], ["O", "1a", 0.8301, 0.266, 0.2866], ["O", "1a", 0.973, 0.6528, 0.9632]], "relaxed_in": "r²SCAN+U (U = 2.5 eV on Fe and 1 eV on V)", "starting_structure": "a calculated one from the Alexandria database"}, "ground_state": {"method": "r²SCAN+U", "program": "our DFT code", "energy_above_hull_meV_per_atom": 27, "magnetic_order": "ferrimagnetic", "kind_of_order_is_decided_in_this_method": false}, "notes_on_the_results": {"notes": ["What a shell has below the lowest energy that is counted, as in the 2s bands of N, O and F, is left out, so its count can be short. That limit may run through a band here, so the marks and centres of P 3p may depend on it.", "The remaining notes are on the crystal's structure and ground state.", "The crystal's relaxation moved far from the starting structure.", "Another structure of this formula, one from the Materials Project in space group P1 too but with its atoms arranged differently, lies 8 meV per atom below the crystal.", "The magnetic order is undecided, since the lowest states are too close to rank with confidence.", "The electrons with a U may settle in several states, and this is the lowest that a search found in this cell."]}, "run_times": {"this_property": ["Our DFT code, r²SCAN+U single point with density of states, 2 runs (21 atoms, 72 k-points, 756-point k-mesh for the density of states, spin-polarised): 3.8 to 5.3 min each on 16 vCPUs (AMD EPYC).", "Of these, the runs added for the analysis of the shells (methods run: r²SCAN+U) used 60 vCPU-minutes.", "Of these, the runs added for the analysis of the band edges (methods run: r²SCAN+U) used 84 vCPU-minutes.", "A calculation may also rest on runs that weren't added for it."]}}